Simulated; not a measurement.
{"formula": "Tl2CO3", "space_group": "C2/m", "property": "surface energy and band edges", "of": {"face": "(1 0 0)", "termination": "Tl, with Tl at 0.54 Å and CO3 at 0.81 Å beneath it as cut"}, "method": {"name": "r²SCAN+rVV10 on a slab, with HSE06 for the band edges that are marked so", "program": "dft", "known_error": "In our tests on ten faces, ionisation energies were on average 0.4 eV off in HSE06 and 0.8 in r²SCAN, and up to 1.1 and 1.7 too low (MgO), and seven faces' affinities 0.3 and 0.4 eV off on average, and up to 0.9 and 1.2; the surface energy is untested."}, "notes": ["Layers, chains or molecules can stay where the learned potential left them, with forces under the limit, so the outer atoms' moves are unsure.", "The cut breaks no bond between nearest neighbours.", "The slab is bare and stoichiometric. A learned potential (PET-OMat) chose its cut and starting positions, from which r²SCAN+rVV10 relaxed it, with its middle held. A reconstruction may have been missed.", "The remaining notes are on the crystal's structure and ground state.", "The gap in r²SCAN+rVV10 is typically 20 to 30% too narrow, by our tests.", "With spin–orbit coupling a gap in r²SCAN+rVV10 is usually too narrow, so it needn't be nearer the real one than the gap without."], "structure": {"cell": {"a": 12.233, "b": 5.34, "c": 7.462, "beta": 122.83}, "sites": [["Tl", "4i", 0.0825, 0, 0.3056], ["Tl", "4i", 0.3652, 0, 0.2401], ["C", "4i", 0.3386, 0, 0.8064], ["O", "4i", 0.3333, 0, 0.6302], ["O", "8j", 0.1582, 0.2906, 0.103]], "relaxed_in": "r²SCAN+rVV10", "starting_structure": "a calculated one from the Materials Project", "slab": {"atoms": 36, "thickness_A": 15.4, "surface_cell": {"a": 5.34, "b": 7.46, "gamma": 90.0}}}, "values": {"surface_energy_J_per_m2": 0.2, "cleavage_energy_meV_per_A2": 24.4, "ionisation_energy_eV": 5.38, "electron_affinity_eV": 2.35, "ionisation_energy_hse06_eV": 5.67, "electron_affinity_hse06_eV": 2.07, "gap_at_face_eV": 3.03, "tensile_surface_stress_averaged_over_directions_N_per_m": 0.2, "outer_atoms_move_out_from_slab_middle_A": {"Tl": -0.05}}, "ground_state": {"method": "r²SCAN+rVV10", "program": "dft", "energy_above_hull_meV_per_atom": 0, "magnetic_order": "none"}, "notes_on_the_results": {"notes": ["The values leave out spin–orbit coupling, which takes the crystal's gap from 3.03 to 2.90 eV, and can move both band edges."]}, "run_times": {"this_property": ["The learned potential PET-OMat, first guess at the structure, which DFT may not use (12 atoms): 11 s on 4 vCPUs (AMD EPYC).", "The learned potential PET-OMat, screening and relaxations of candidate slabs, 3 runs (at most 128 atoms): from 73 s (1 face) to 8.9 min (14 faces) on 16 vCPUs (AMD EPYC), summing to 13 min.", "r²SCAN+rVV10 relaxation in a fixed cell, 6 runs (9 k-points, cell with vacuum): from 10 s (24 atoms, 7 steps) to 30 s (72 atoms, 6 steps) on 16 vCPUs (AMD EPYC), summing to 1.8 min.", "r²SCAN+rVV10 single point, 8 runs: from 8 s (12 atoms, 60 k-points) to 47 s (48 atoms, 3 k-points, cell with vacuum) on 4 vCPUs, summing to 3.4 min.", "r²SCAN+rVV10 single point, 4 runs (cell with vacuum): from 12 s (36 atoms, 16 k-points) to 47 s (72 atoms, 8 k-points) on 16 vCPUs, summing to 87 s.", "r²SCAN+rVV10 single point with band energies, 3 runs (cell with vacuum): from 22 s (36 atoms, 16 k-points, bands at 26 k-points) to 41 s (72 atoms, 8 k-points, bands at 18 k-points) on 16 vCPUs (AMD EPYC), summing to 87 s.", "r²SCAN+rVV10 single point with band energies, 2 runs (12 atoms, bands at 1 k-point): 4 s (36 k-points) and 8 s (30 k-points) on 4 vCPUs (AMD EPYC).", "HSE06 single point with band energies (12 atoms, 30 k-points, bands at 5 k-points): 8 s on 16 vCPUs (AMD EPYC).", "HSE06 single point, 3 runs (cell with vacuum): from 20 s (24 atoms, 9 k-points) to 45 s (48 atoms, 3 k-points) on 16 vCPUs (AMD EPYC), summing to 88 s.", "Together these used 5.4 vCPU-hours.", "These runs were for 3 cuts of its faces together."]}}